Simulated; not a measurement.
{"formula": "In7AlP8", "space_group": "F-43m", "property": "core-level shift in X-ray photoemission", "of": {"line": "In 3d", "reference": "indium, in space group 139"}, "method": {"name": "r²SCAN without spin–orbit coupling, with a core electron taken out of one atom in a supercell of 64 atoms, and the valence electrons relaxed (ΔSCF). Our own script subtracts the reference crystal's result", "program": "VASP 6.6.1, with our DFT code and pydefect 0.10.1 for a charged supercell's images", "known_error": "In our tests on 31 lines of mostly covalent crystals with a gap and no oxygen or halogen, it missed the measured shifts by 0.3 eV on average, usually too high, and by about 0.9 in diamond, AlN and ZnS, while in ionic oxides most shifts were about 1 eV too high."}, "notes": ["The hole leaves the supercell charged. The screening part includes a correction of +0.19 eV for its periodic images, with the electrons' permittivity of 9.2 that our DFT code gives in r²SCAN.", "Counted from the valence band's top, as the known error's measurements of such crystals are too, a shift tells as much of that top as of the atom's charge. Counted from the Fermi level, as most spectra are, the line would lie higher by up to that top's real distance from the conduction band. The top is r²SCAN's, whose error differs between kinds of state, so a small shift between two crystals with unlike tops may be the functional's.", "The sites of In are numbered as the structure lists them, and a value without a site is the mean over its atoms.", "A positive shift is a higher binding energy than the reference's. The initial-state part is from the level's depth in the ground state, and the screening part is positive where the hole is screened less well than in the reference. Satellites, vibrations and surfaces are left out.", "The level's depth is from the crystal's own cell, and the screening part from two runs of the supercell with the same settings, with the hole and without. There the hole's atom is a species of its own, and the others may have softer PAW files.", "The reference was calculated at its measured structure.", "The remaining notes are on the crystal's structure and ground state.", "The gap in r²SCAN+rVV10 is typically 20 to 30% too narrow, by our tests."], "values": {"binding_energy_from_the_valence_band_top_eV": 443.77, "binding_energy_shift_eV": -0.13, "initial_state_part_eV": -0.77, "screening_part_eV": 0.64, "binding_energy_from_the_valence_band_top_by_site_eV": {"In1": 443.7, "In2": 443.78}, "binding_energy_shift_by_site_eV": {"In1": -0.2, "In2": -0.12}, "initial_state_part_by_site_eV": {"In1": -0.83, "In2": -0.76}, "screening_part_by_site_eV": {"In1": 0.63, "In2": 0.64}, "counted_from": "the valence band's top", "reference_counted_from": "the Fermi level"}, "structure": {"cell": {"a": 11.663}, "sites": [["In", "4a", 0, 0, 0], ["In", "24g", 0.0006, 0.25, 0.25], ["Al", "4b", 0.5, 0.5, 0.5], ["P", "16e", 0.3806, 0.3806, 0.3806], ["P", "16e", 0.875, 0.875, 0.875]], "relaxed_in": "r²SCAN+rVV10", "starting_structure": "an ordered model of a disordered alloy, made by putting other elements into a structure from the Materials Project or the Crystallography Open Database and relaxing it with the learned potential PET-OMat"}, "ground_state": {"method": "r²SCAN+rVV10", "program": "our DFT code", "energy_above_hull_meV_per_atom": 9, "magnetic_order": "none"}, "run_times": {"this_property": ["Our DFT code, r²SCAN DFPT permittivity and Born charges with their ground state (16 atoms, 4×4×4 k-mesh, further k-points of its own for the field's response): 49 s on 16 vCPUs (AMD EPYC).", "pydefect, image-charge correction: 2 s on 4 vCPUs (AMD EPYC).", "Its runs, timed or not, include those on its reference."]}}